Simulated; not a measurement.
{"formula": "Ho3Au3Sb4", "space_group": "I-43d", "property": "elastic stiffness", "method": {"name": "r²SCAN, from the stresses under strains of about 1% with the atoms relaxed, at 0 K", "program": "our DFT code", "known_error": "In our tests of r²SCAN on semiconductors and insulators without moments, the bulk modulus was typically 6% from the measured one (167 crystals), and the shear modulus 4%, mostly too high (57)."}, "notes": ["The constants are the independent ones, in Voigt's notation.", "The first three moduli are a polycrystal's, as Hill's means of Reuss's and Voigt's bounds, and they give the sound speeds and the Debye temperature. The hydrostatic bulk modulus is a single crystal's, in the limit of zero pressure. The minimum conductivity is Cahill's estimate of what vibrations alone would carry in the same solid fully disordered, at high temperature, and isn't the crystal's.", "An elastically stable crystal can still have unstable vibrations.", "With 4f held in the core, any softening from those electrons' order or their response to a strain is left out. In our tests on 19 such crystals of trivalent lanthanides, eight of them elements, the bulk modulus was typically 4% from the measured one.", "The values leave out spin–orbit coupling.", "The remaining notes are on the crystal's structure and ground state.", "Ho is calculated as trivalent, with its 4f electrons held in the core, so their moment and levels are left out. Its PAW file is pslibrary's, regenerated with an added f projector that was set by agreement with VASP.", "The ground state's values with spin–orbit coupling are our DFT code's without it, plus the changes that VASP finds in r²SCAN, since our DFT code can't add it with our PAW files that hold 4f electrons in the core."], "caution": "The crystal's structure or ground state is in some doubt; see the notes after the results.", "values": {"bulk_modulus_GPa": 89.3, "shear_modulus_GPa": 43.7, "young_modulus_GPa": 113, "poisson_ratio": 0.29, "elastically_stable": true, "elastic_constants_GPa": {"C11": 146, "C12": 60.9, "C44": 44.6}, "density_g_per_cm3": 10.9, "hydrostatic_bulk_modulus_GPa": 89.3, "bulk_modulus_bounds_GPa": [89.3, 89.3], "shear_modulus_bounds_GPa": [43.7, 43.8], "universal_anisotropy_index": 0.01, "bulk_over_shear_modulus": 2.04, "young_moduli_along_x_y_z_GPa": [110, 110, 110], "linear_compressibilities_along_x_y_z_per_TPa": [3.73, 3.73, 3.73], "longitudinal_sound_speed_km_per_s": 3.68, "transverse_sound_speed_km_per_s": 2.0, "mean_sound_speed_km_per_s": 2.23, "debye_temperature_K": 231, "minimum_lattice_thermal_conductivity_W_per_m_K": 0.51}, "structure": {"cell": {"a": 9.854}, "sites": [["Ho", "12a", 0.375, 0, 0.25], ["Au", "12b", 0.875, 0, 0.25], ["Sb", "16c", 0.0878, 0.0878, 0.0878]], "relaxed_in": "r²SCAN", "starting_structure": "a calculated one from the Materials Project"}, "ground_state": {"method": "r²SCAN", "program": "our DFT code", "energy_above_hull_meV_per_atom": 0, "magnetic_order_without_4f_moments": "none"}, "notes_on_the_results": {"notes": ["The remaining notes are on the crystal's structure and ground state.", "Without spin–orbit coupling, a narrow gap in r²SCAN of a compound of Sb, Te, Hg or Tl can be too wide as well as too narrow."]}, "run_times": {"this_property": ["Our DFT code, r²SCAN relaxation in a fixed cell for the elastic constants, 2 runs (20 atoms, 5×5×5 k-mesh): 34 s (1 step) and 17 min (4 steps) on 4 vCPUs.", "Our DFT code, r²SCAN relaxation in a fixed cell for the elastic constants (20 atoms, 5×5×5 k-mesh, 4 steps): 6 s on one H100 GPU.", "Together these used 69 vCPU-minutes and 6 s of an H100."]}}